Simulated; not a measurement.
{"formula": "Nb2Ir2GaSb", "space_group": "I-42d", "property": "point defect", "of": {"defect": "Sn on Sb's site"}, "method": {"name": "HSE06 supercell at one k-point, with the atoms held where r²SCAN left them after a search in PBEsol, and corrected for its size", "program": "VASP 6.6.1, with our DFT code for the band gap and the permittivities, and pydefect 0.10.1 for the correction"}, "notes": ["Charges from +1 to −1 were calculated, in a supercell of 60 atoms whose images lie 11.4 Å apart. There, at one mean-value k-point, away from Γ, VASP relaxed eight defect structures with PBEsol, and then, with r²SCAN, the best at each charge that the defect held. A relaxation stops, often at its first step in the second functional, once it is predicted to gain under 4 meV more in the first or 8 meV in the second, and that gain is counted. One that runs out of steps may have up to 50 meV left. The size correction (after Kumagai and Oba) uses a static permittivity of 28, from our DFT code's perturbation theory with r²SCAN. That functional gives this crystal a direct gap of only 0.55 eV, so the permittivity is a rough one, from a coarse k-mesh that avoids the points of high symmetry.", "This method can miss carriers that trap themselves on low-spin Co in its oxides, so it may miss one on Ir here, and a shallow level may in truth be deep.", "Only the nearest neighbours are listed, so longer bonds may be left out.", "A shallow level's depth isn't the hybrid's own, since the model takes its mass and permittivity from the study in r²SCAN.", "The remaining notes are on the crystal's structure and ground state.", "In an intermetallic compound, boride, carbide or silicide of a transition metal, the gap in r²SCAN can be too wide as well as too narrow."], "caution": "Some of these results are doubtful; see the notes after them.", "values": {"host_band_gap_eV": 0.97, "stable_charges": [0, -1], "transition_levels": [{"charges": "0/-1", "above_valence_band_eV": 0.0, "below_conduction_band_eV": 0.97, "kind": "shallow acceptor"}]}, "structure": {"cell": {"a": 6.107, "c": 12.198}, "sites": [["Nb", "8c", 0, 0, 0.2445], ["Ir", "8d", 0.2458, 0.25, 0.125], ["Ga", "4a", 0, 0, 0], ["Sb", "4b", 0, 0, 0.5]], "relaxed_in": "r²SCAN", "starting_structure": "a calculated one from the Open Quantum Materials Database"}, "ground_state": {"method": "r²SCAN", "program": "our DFT code", "energy_above_hull_meV_per_atom": 0, "magnetic_order": "none"}, "notes_on_the_results": {"notes": ["VASP then ran HSE06 on two of the defect's structures and on the perfect cell, with the atoms held. Those are the states that were stable in r²SCAN or might become so, and the hybrid hasn't tested any other charge. The valence-band top is the perfect cell's highest level, moved by r²SCAN's step from its k-point to the true top, and the gap of 1.0 eV is HSE06's by our DFT code. These values leave out spin–orbit coupling, which narrows the ground state's gap by 0.02 eV.", "As the Fermi level rises through the gap, the defect's charge goes from 0 to −1. (0/−1) is shallow: no deeper state of its hole was found, and a hydrogen-like model with a calculated band mass of 0.47 free-electron masses binds it by under 0.01 eV. No positive state was found to be stable in the gap.", "Counting from the valence-band top, the study from r²SCAN's energies, in the same gap, has (0/−1) shallow, under 0.01 eV from the valence-band top by a hydrogen-like model.", "At a charge of −1, it has 4 Ir at 2.68 Å and 6 Nb at 3.04 to 3.10 Å, where Sb had 4 Ir at 2.66 Å and 6 Nb at 3.05 to 3.12 Å.", "In HSE06 some of the charge is in a band at a charge of 0, so that state is left out.", "These further numbers aren't settled. A state at a charge of 0 isn't counted, since some of the charge is in a band. If it is counted, then by HSE06's own states, at 0 and −1, (0/−1) lies 0.02 eV above the valence-band top. The energy of so spread a hole depends on the cell. At its one k-point, the perfect crystal's highest filled level lies 0.18 eV below the valence-band top, and the hole gains up to 0.12 eV by exchange with itself."], "on_the_method": {"known_error": "Only two deep acceptors' levels were checked, which were 0.06 and 0.13 eV deeper than measured."}}, "run_times": {"this_property": ["Our DFT code, r²SCAN single point (12 atoms, 36 k-points): 15 s on 4 vCPUs (Intel Xeon).", "Our DFT code, HSE06 single point with band energies (12 atoms, 75 k-points, bands at 4 k-points): 89 s on 16 vCPUs (AMD EPYC).", "Our DFT code, r²SCAN single point with band energies (12 atoms, 75 k-points, bands at 4 k-points): 15 s on 4 vCPUs (Intel Xeon).", "Our DFT code, r²SCAN DFPT permittivity and Born charges with their ground state (12 atoms, 32 k-points): 17 min on 4 vCPUs (Intel Xeon).", "Our DFT code, r²SCAN DFPT Γ-point phonons with their ground state (12 atoms, 32 k-points): 15 min on 16 vCPUs (Intel Xeon).", "pydefect, finite-size charge corrections, 8 runs: 2 s each on 4 vCPUs (AMD EPYC), summing to 16 s.", "Its runs, timed or not, include those on the perfect crystal, and the semilocal search for the defect's structures."]}}